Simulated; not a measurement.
{"formula": "ScTiTaO6", "space_group": "P4_2nm", "property": "Pockels effect", "method": {"name": "r²SCAN perturbation theory for χ⁽²⁾, the Raman tensors, the Born charges and the vibrations at Γ, in a clamped cell at 0 K and at low optical frequency", "program": "The DFT code, with our own scripts for combining those by Veithen, Gonze and Ghosez's formula", "known_error": "In our tests of χ⁽²⁾, from which the electrons' part follows, on 17 crystals with gaps over 1.5 eV in r²SCAN, a main entry was typically 15% from the one measured with infrared light and at worst 3 times it, in NaNO₂, and small entries were far rougher."}, "notes": ["The electrons' response keeps r²SCAN's own gap, which is about 2.8 eV on its k-mesh, though a mesh can miss the band edges. The electrons' part of r doesn't rest on the vibrations, and is given for its own best directions.", "The values leave out spin–orbit coupling.", "The remaining notes are on the crystal's structure and ground state.", "The gap in r²SCAN is typically 20 to 30% too narrow, by our tests."], "structure": {"cell": {"a": 4.706, "c": 9.213}, "sites": [["Sc", "2a", 0, 0, 0], ["Ti", "2a", 0, 0, 0.3316], ["Ta", "2a", 0, 0, 0.666], ["O", "4c", 0.1869, 0.1869, 0.4964], ["O", "4c", 0.1999, 0.1999, 0.175], ["O", "4c", 0.2024, 0.2024, 0.8216]], "relaxed_in": "r²SCAN", "starting_structure": "a calculated one from the Alexandria database"}, "values": {"largest_r_pm_per_V": null, "largest_n3r_pm_per_V": null, "largest_n3r_over_the_permittivity_along_the_field_pm_per_V": null, "largest_electrons_part_pm_per_V": 0.43, "refractive_indices_for_light_polarised": {"across c": 2.303, "along c": 2.434}}, "ground_state": {"method": "r²SCAN", "program": "dft", "energy_above_hull_meV_per_atom": 28, "magnetic_order": "none"}, "notes_on_the_results": {"notes": ["No r is given. A polar vibration, at 8i cm⁻¹, is too near zero to tell whether the crystal would distort, since for such a vibration a real frequency under 20 cm⁻¹ can't be told from an imaginary one. That vibration's kinetic energy is 72% Ta and 28% Ti."]}, "run_times": {"this_property": ["r²SCAN DFPT Raman tensors and χ⁽²⁾ with their ground state (18 atoms, 75 k-points, further k-points of its own for the field's response): 2.0 min on 16 vCPUs (Intel Xeon).", "r²SCAN DFPT Γ-point phonons, permittivity and Born charges with their ground state (18 atoms, 64 k-points, further k-points of its own for the field's response): 60 s on 16 vCPUs (Intel Xeon).", "r²SCAN DFPT Γ-point phonons with their ground state (18 atoms, 294 k-points): 56 s on 16 vCPUs (AMD EPYC).", "Together these used 63 vCPU-minutes."]}}